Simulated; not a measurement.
{"formula": "AlMo4S8", "space_group": "R3m", "property": "band gap and magnetic moments under pressure", "method": {"name": "r²SCAN, from cells of slightly less and more volume with the shape and atoms relaxed, at 0 K", "program": "dft", "known_error": "In our tests of r²SCAN on nine mostly stiff crystals without moments, the gap's dE/d ln V was on average 1.0 eV from the measured one and its dE/dP 7 meV per GPa, though a soft crystal's error per GPa can be many times that, and those tests say nothing of a magnet's slopes."}, "notes": ["The remaining notes are on the crystal's structure and ground state.", "r²SCAN can choose the wrong magnetic order, or give one to a crystal that really has none."], "caution": "Some of these results are doubtful; see the notes after them.", "values": {"gap_slope_with_pressure_meV_per_GPa": -14.8, "gap_slope_with_log_volume_eV": 1.45, "least_direct_gap_slope_with_log_volume_eV": 0.99, "log_moment_slope_with_log_volume": 0.47, "hydrostatic_bulk_modulus_GPa": 98.1}, "structure": {"cell": {"a": 6.96, "c": 16.756}, "sites": [["Al", "3a", 0, 0, 0], ["Mo", "3a", 0, 0, 0.403], ["Mo", "9b", 0.1959, 0.8041, 0.2011], ["S", "3a", 0, 0, 0.1354], ["S", "3a", 0, 0, 0.6322], ["S", "9b", 0.179, 0.821, 0.9575], ["S", "9b", 0.1793, 0.8207, 0.4582]], "relaxed_in": "r²SCAN", "starting_structure": "a measured one from the Crystallography Open Database"}, "ground_state": {"method": "r²SCAN", "program": "dft", "energy_above_hull_meV_per_atom": 0, "band_gap_eV": 0.32, "magnetic_order": "ferromagnetic", "kind_of_order_is_decided_in_this_method": false}, "notes_on_the_results": {"notes": ["With 1% less and more volume (steps of 0.01 in ln V), and the shape and atoms relaxed, in the same magnetic order, the pressure changes by +1.01 and −0.96 GPa, which is a bulk modulus of 98.1 GPa. Each 1% of volume changes a by 0.33% and c by 0.34%.", "The r²SCAN gap changes by −15 meV when squeezed and by +14 meV when stretched, so dE/d ln V is 1.45 eV and dE/dP is −14.8 meV per GPa.", "The least direct gap changes by −10 meV when squeezed and by +10 meV when stretched, so its dE/d ln V is 0.99 eV and its dE/dP is −10.0 meV per GPa.", "The integral of the spin density's size, which is 0.10 μB per atom, changes by −0.47% when squeezed and by +0.48% when stretched, so d ln m/d ln V is 0.47. The net moment doesn't change.", "A slope of under 1 eV in the volume is within the method's error, so even its sign is unsure.", "The remaining notes are on the crystal's structure and ground state.", "The magnetic order is undecided, since the lowest states are too close to rank with confidence.", "The gap depends on the order: in r²SCAN and on the same k-points, another state, with opposed spins and no net moment, has a gap that is 0.11 eV wider.", "In r²SCAN, a gap as narrow as this crystal's is often half the real one, or less."]}, "run_times": {"this_property": ["r²SCAN relaxation in a fixed cell, 5 runs (13 atoms, 243 k-points, spin-polarised): from 12 s (1 step) to 50 s (6 steps) on 16 vCPUs (AMD EPYC), summing to 2.4 min.", "r²SCAN single point with band energies, 3 runs (13 atoms, 243 k-points, bands at 30 k-points, spin-polarised): 14 to 17 s each on 16 vCPUs (AMD EPYC), summing to 48 s.", "Together these used 51 vCPU-minutes."]}}